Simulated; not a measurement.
{"material": "amorphous SiO₂/largely crystalline HfO₂ with an oxide layer of 50% Ra and 50% Zr, at 10.9×10¹⁴ cations/cm²", "family": "thinner and thicker dipole layers between amorphous silica and largely crystalline hafnia", "design": {"dopant": "Ra", "codopant": "Zr", "share": 50, "cations": 12}, "added_cations_1e14_per_cm2": {"Ra": 5.44, "Zr": 5.44}, "method": "Learned potentials made this structure. NEP89 quenched the two films, and PET-MAD relaxed them, and then, with every mass set to 25 u, melted the middle of the stack at 5000 K, held it at 3200 K for 4.5 ps, cooled it to 1400 K in 9 ps and then to 100 K, and relaxed it. r²SCAN at 500 eV (PAW, Γ point, dipole correction) then relaxed it for up to 12 steps, towards 0.12 eV/Å. Atoms tagged 0 stayed where the potentials put them, and those tagged 2 moved as one body. The undoped stacks' and crystalline oxides' values were calculated beforehand in the DFT code, with the same PAW files. A threshold shift is the vacuum step of a blank, which is the same stack with a layer of HfO₂, less this stack's. The blank's layer has as many cations as this one. What HSE06 adds to the blank is taken from a blank with eight. No cell was tested for whether bonds still join the silica to the hafnia.", "check_against_measurements": "At this dose the method failed its check. With La, Al and Y, mean shifts from the blank were 0.37 V off, where predicting no shift gives 0.29, though the three came out in the measured order. From the stack with no layer, which wasn't the check's zero, they were 0.20 V off. The measured values were interpolated or scaled from other doses, and the other elements and quantities are unchecked at this one. No measured shift was compared for Ra. No measured shift was compared for Zr.", "limits": "There is no silicon channel, gate metal or fixed charge, and the layer was put at the interface by hand. The potentials have no explicit long-range electrostatics. PET-MAD's energies favour large dipoles more than r²SCAN's do, so it probably exaggerates differences between layers. The slab's free faces can set its gap. The melt's height is fixed by an assumed volume for each oxide, which the added thickness mostly repeats.", "note": "This is one small glass. Its step scatters from glass to glass by 0.6 to 1.2 V, depending on the layer, so only the mean of many is a prediction. A state's shares are as the DFT code divides it among the atoms, and another division would give other shares.", "zero_of_the_shifts": "The blank only adds HfO₂ to HfO₂, which should shift nothing, yet its vacuum step lies 0.41 ± 0.05 V from that of the stack with no layer, for an unknown cause. So the zero of these shifts is unsure by about that much, and those from the blank were mostly more negative than the measured ones.", "threshold_shift_of_all_cells_V": {"mean": -0.946, "standard_error": 0.072, "cells": 127, "mean_from_the_stack_with_no_layer": -0.534}, "r2SCAN": {"vacuum_step_hafnia_less_silica_eV": 0.093, "slab_gap_eV": 3.402, "highest_filled_state_shares": {"Si": 0.0, "O": 0.94, "Hf": 0.02, "Zr": 0.03, "Ra": 0.01}, "lowest_empty_state_shares": {"Si": 0.0, "O": 0.38, "Hf": 0.53, "Zr": 0.0, "Ra": 0.08}, "threshold_shift_V": -1.616, "largest_force_left_eV_per_angstrom": 0.153, "dopants": {"Ra": {"effective_coordination_number": 6.63, "oxygen_bond_angstrom": 2.821, "share_of_its_oxygens_on_Si": 0.3, "share_of_its_oxygens_on_Hf": 0.58}, "Zr": {"effective_coordination_number": 4.98, "oxygen_bond_angstrom": 2.045, "share_of_its_oxygens_on_Si": 0.44, "share_of_its_oxygens_on_Hf": 0.37}}, "Si_O_Si_bridges": 41, "oxygens_on_one_Si": 13, "O_O_bonds": 0}, "structure_from_the_learned_potentials": {"cell_angstrom": [10.5, 10.5, 31.0], "elements": "Si O O O O O O O O O Si Si O Si O O O O O Si O O Si Si Si O O Si O O O O O Si Si Si Si O O O Si O Si O O Si O Si O O O O O O O Si Si O O Si O Si Si O O Si O O O O O Si Hf Hf O Hf Hf O O O Hf O Hf O O O O O O O O O O O Hf Hf O O O O O O O O O O O Hf O O O Hf O Hf Hf O Hf O O Hf O Hf Hf O O Hf O O Hf O O Hf Hf O Hf O O O Hf O Hf O O Hf O Zr Ra O O O Zr Ra Ra Zr O O O O O Zr Ra O Ra O Ra O Zr O O O Zr O O O", "tags": "010010000000111110100001100110100011110101010110101010110010011000011110111212122212222222211122112221121221121212111212122211122111212111121221111111111111111111111111111111", "positions_angstrom": [[1.001, 0.464, 6.18], [0.941, 9.552, 10.02], [0.733, 9.462, 5.554], [10.414, 1.648, 5.839], [2.332, 8.117, 11.964], [9.079, 9.995, 8.518], [3.467, 5.588, 7.393], [7.79, 6.24, 5.192], [2.524, 7.428, 5.567], [0.857, 7.606, 7.505], [3.625, 1.691, 6.644], [9.263, 5.832, 5.775], [8.574, 0.452, 11.732], [0.813, 10.056, 14.232], [5.253, 4.515, 9.719], [7.957, 2.436, 10.148], [7.909, 4.883, 14.03], [1.061, 4.887, 7.742], [9.638, 3.858, 19.882], [0.24, 6.236, 8.135], [2.949, 3.075, 7.131], [9.174, 3.035, 7.872], [0.988, 7.881, 5.903], [7.728, 5.961, 12.872], [3.608, 3.592, 13.276], [4.939, 6.402, 5.244], [7.831, 2.153, 5.814], [9.194, 1.82, 11.081], [0.127, 6.386, 9.764], [4.55, 7.909, 7.324], [4.739, 1.863, 10.007], [6.599, 3.22, 7.872], [0.977, 0.293, 7.786], [2.572, 4.368, 8.005], [6.422, 5.44, 10.258], [0.06, 0.052, 9.085], [10.362, 6.522, 11.377], [7.285, 9.014, 10.383], [10.41, 6.859, 5.182], [5.482, 8.438, 12.221], [3.802, 6.824, 6.359], [10.325, 1.377, 9.983], [9.294, 2.764, 6.248], [7.749, 4.918, 9.503], [5.089, 1.95, 5.976], [5.711, 8.606, 10.714], [2.843, 3.869, 9.534], [7.906, 3.385, 8.849], [9.541, 2.791, 12.277], [3.947, 0.714, 7.877], [9.705, 9.819, 14.323], [9.305, 6.053, 7.399], [1.058, 10.302, 12.625], [6.349, 5.993, 7.354], [0.89, 5.877, 12.406], [4.226, 3.391, 10.246], [7.565, 9.588, 8.848], [6.233, 4.165, 5.417], [10.207, 8.172, 11.77], [6.339, 5.727, 5.747], [6.504, 0.295, 8.622], [4.962, 0.529, 9.099], [1.139, 9.075, 11.551], [2.498, 0.951, 5.732], [7.126, 8.416, 7.829], [6.422, 2.822, 6.285], [9.533, 4.225, 5.523], [8.889, 5.994, 11.742], [5.797, 7.064, 9.734], [2.975, 4.942, 13.783], [4.711, 9.6, 9.909], [5.906, 7.376, 8.059], [5.69, 2.705, 21.739], [9.039, 3.12, 21.67], [8.296, 6.407, 19.869], [8.761, 7.074, 25.389], [4.89, 7.829, 21.849], [1.757, 8.328, 23.804], [1.645, 9.124, 20.195], [1.76, 0.353, 23.999], [3.51, 9.74, 24.288], [5.259, 8.328, 23.806], [1.305, 7.899, 16.756], [0.013, 5.924, 25.812], [3.51, 3.117, 25.759], [8.76, 5.601, 24.003], [0.01, 8.364, 25.761], [5.258, 3.078, 23.803], [7.006, 3.116, 25.759], [7.009, 8.366, 25.764], [3.511, 0.677, 25.813], [4.87, 1.129, 20.768], [3.255, 6.729, 21.808], [9.6, 4.738, 17.405], [3.51, 4.489, 24.288], [0.01, 9.739, 24.291], [7.151, 4.056, 18.61], [6.047, 8.345, 16.277], [0.01, 3.116, 25.757], [7.009, 0.677, 25.818], [1.76, 3.079, 23.803], [6.951, 9.367, 21.998], [10.433, 4.372, 22.289], [3.51, 5.926, 25.815], [3.472, 9.456, 22.18], [8.759, 8.328, 23.806], [5.262, 0.353, 23.999], [0.004, 0.035, 20.477], [5.566, 6.512, 18.567], [5.259, 5.603, 24.0], [3.147, 7.638, 17.405], [7.009, 9.739, 24.293], [10.328, 1.593, 21.613], [1.761, 7.073, 25.386], [6.491, 5.36, 19.952], [10.18, 7.318, 17.728], [7.216, 0.001, 20.297], [8.759, 0.352, 24.004], [7.386, 1.733, 21.372], [5.26, 1.824, 25.387], [6.581, 6.801, 21.576], [8.76, 1.824, 25.388], [5.259, 7.074, 25.389], [7.008, 5.927, 25.813], [4.663, 8.652, 20.061], [3.424, 10.308, 20.223], [0.057, 9.412, 22.194], [0.01, 0.676, 25.813], [1.761, 1.826, 25.386], [1.8, 1.085, 19.726], [3.621, 10.194, 18.216], [1.565, 7.908, 21.755], [7.008, 4.49, 24.288], [6.464, 9.849, 18.598], [0.011, 4.49, 24.287], [4.902, 4.122, 20.649], [7.164, 4.182, 22.031], [8.87, 0.999, 19.266], [8.514, 7.713, 21.518], [1.762, 5.604, 23.996], [10.181, 5.798, 19.079], [3.506, 8.367, 25.758], [8.759, 3.078, 23.804], [4.924, 8.511, 18.022], [1.601, 5.374, 19.05], [1.776, 0.948, 17.632], [0.285, 3.844, 14.322], [6.456, 5.613, 11.849], [8.833, 9.198, 20.219], [10.446, 6.905, 21.151], [3.368, 1.406, 14.879], [1.944, 3.62, 20.879], [7.569, 5.98, 16.517], [8.943, 2.914, 18.051], [4.696, 2.972, 14.336], [0.746, 9.788, 17.295], [2.464, 2.443, 13.346], [7.072, 10.058, 14.004], [1.514, 8.68, 14.734], [2.326, 6.889, 13.716], [7.205, 2.296, 13.863], [1.378, 0.778, 15.123], [8.479, 10.062, 16.873], [0.38, 2.292, 17.613], [3.364, 4.957, 17.235], [4.352, 10.266, 14.608], [8.418, 9.33, 12.851], [4.155, 7.223, 14.383], [3.178, 2.121, 16.684], [7.594, 7.449, 13.546], [5.474, 8.662, 14.35], [8.204, 2.151, 16.329], [1.404, 6.274, 15.479], [4.255, 3.624, 11.816]]}, "structure_after_r2SCAN": {"cell_angstrom": [10.5, 10.5, 31.0], "elements": "Si O O O O O O O O O Si Si O Si O O O O O Si O O Si Si Si O O Si O O O O O Si Si Si Si O O O Si O Si O O Si O Si O O O O O O O Si Si O O Si O Si Si O O Si O O O O O Si Hf Hf O Hf Hf O O O Hf O Hf O O O O O O O O O O O Hf Hf O O O O O O O O O O O Hf O O O Hf O Hf Hf O Hf O O Hf O Hf Hf O O Hf O O Hf O O Hf Hf O Hf O O O Hf O Hf O O Hf O Zr Ra O O O Zr Ra Ra Zr O O O O O Zr Ra O Ra O Ra O Zr O O O Zr O O O", "tags": "010010000000111110100001100110100011110101010110101010110010011000011110111212122212222222211122112221121221121212111212122211122111212111121221111111111111111111111111111111", "positions_angstrom": [[1.001, 0.464, 6.18], [0.926, 9.525, 9.984], [0.733, 9.462, 5.554], [10.414, 1.648, 5.839], [2.235, 7.997, 11.88], [9.079, 9.995, 8.518], [3.467, 5.588, 7.393], [7.79, 6.24, 5.192], [2.524, 7.428, 5.567], [0.857, 7.606, 7.505], [3.625, 1.691, 6.644], [9.263, 5.832, 5.775], [8.542, 0.364, 11.562], [0.667, 9.955, 14.162], [5.204, 4.462, 9.746], [7.962, 2.435, 10.13], [7.9, 4.844, 13.928], [1.061, 4.887, 7.742], [9.086, 3.666, 19.578], [0.24, 6.236, 8.135], [2.949, 3.075, 7.131], [9.174, 3.035, 7.872], [0.988, 7.881, 5.903], [7.696, 5.93, 12.798], [3.446, 3.512, 13.302], [4.939, 6.402, 5.244], [7.831, 2.153, 5.814], [9.189, 1.777, 11.071], [0.121, 6.374, 9.738], [4.55, 7.909, 7.324], [4.715, 1.834, 10.001], [6.599, 3.22, 7.872], [0.977, 0.293, 7.786], [2.572, 4.368, 8.005], [6.378, 5.395, 10.251], [0.059, 0.054, 9.093], [10.269, 6.499, 11.339], [7.218, 8.968, 10.359], [10.41, 6.859, 5.182], [5.333, 8.339, 12.144], [3.802, 6.824, 6.359], [10.343, 1.395, 9.957], [9.294, 2.764, 6.248], [7.696, 4.915, 9.456], [5.089, 1.95, 5.976], [5.641, 8.554, 10.67], [2.812, 3.855, 9.528], [7.906, 3.385, 8.849], [9.496, 2.703, 12.294], [3.947, 0.714, 7.877], [9.544, 9.853, 14.196], [9.305, 6.053, 7.399], [1.015, 10.22, 12.582], [6.349, 5.993, 7.354], [0.716, 5.799, 12.386], [4.168, 3.348, 10.279], [7.565, 9.588, 8.848], [6.233, 4.165, 5.417], [10.122, 8.147, 11.694], [6.339, 5.727, 5.747], [6.504, 0.295, 8.622], [4.958, 0.511, 9.096], [1.076, 9.004, 11.512], [2.498, 0.951, 5.732], [7.126, 8.416, 7.829], [6.422, 2.822, 6.285], [9.533, 4.225, 5.523], [8.762, 6.012, 11.575], [5.759, 7.023, 9.701], [2.845, 4.893, 13.715], [4.681, 9.57, 9.849], [5.906, 7.376, 8.059], [4.937, 2.72, 21.359], [8.38, 2.982, 21.341], [7.861, 6.277, 19.67], [8.13, 6.928, 25.072], [4.468, 7.896, 21.482], [1.126, 8.183, 23.488], [1.078, 9.076, 19.92], [1.129, 0.208, 23.682], [2.879, 9.595, 23.972], [4.628, 8.183, 23.49], [0.885, 7.71, 16.668], [-0.618, 5.779, 25.496], [2.878, 2.972, 25.443], [8.129, 5.456, 23.686], [-0.621, 8.218, 25.444], [4.627, 2.932, 23.486], [6.375, 2.971, 25.442], [6.378, 8.221, 25.447], [2.88, 0.532, 25.496], [3.457, 1.52, 20.829], [2.838, 6.753, 21.34], [9.077, 4.525, 17.095], [2.879, 4.344, 23.971], [-0.621, 9.593, 23.974], [6.572, 4.108, 18.328], [5.714, 8.33, 16.157], [-0.621, 2.97, 25.441], [6.378, 0.531, 25.501], [1.129, 2.933, 23.486], [6.367, 9.349, 21.752], [9.753, 4.206, 21.982], [2.88, 5.781, 25.499], [2.84, 9.36, 21.879], [8.128, 8.183, 23.49], [4.631, 0.207, 23.682], [-0.635, -0.064, 20.189], [5.126, 6.726, 18.548], [4.628, 5.458, 23.683], [2.746, 7.657, 17.335], [6.378, 9.594, 23.976], [9.558, 1.375, 21.433], [1.13, 6.928, 25.07], [6.014, 5.372, 19.766], [9.607, 7.14, 17.406], [6.672, -0.148, 19.93], [8.128, 0.207, 23.687], [6.496, 1.683, 20.765], [4.629, 1.678, 25.07], [6.13, 6.784, 21.379], [8.129, 1.679, 25.071], [4.628, 6.928, 25.072], [6.377, 5.782, 25.496], [4.421, 9.09, 19.87], [2.725, 10.361, 19.988], [-0.644, 9.174, 21.867], [-0.621, 0.531, 25.497], [1.13, 1.68, 25.07], [1.016, 1.032, 19.408], [3.058, 10.289, 17.997], [1.098, 7.796, 21.439], [6.377, 4.344, 23.971], [5.951, 10.077, 18.158], [-0.62, 4.344, 23.971], [4.316, 4.187, 20.242], [6.544, 4.085, 21.737], [8.33, 0.876, 19.026], [8.138, 7.629, 21.266], [1.132, 5.458, 23.68], [9.647, 5.602, 18.755], [2.875, 8.222, 25.442], [8.128, 2.933, 23.488], [4.476, 8.619, 17.815], [1.07, 5.356, 18.709], [1.134, 0.882, 17.326], [0.016, 3.756, 14.589], [6.378, 5.556, 11.832], [8.252, 9.035, 19.847], [10.008, 6.748, 20.87], [3.212, 1.462, 15.026], [1.34, 3.466, 20.617], [7.075, 5.952, 16.301], [8.238, 2.788, 17.75], [4.52, 2.981, 14.428], [0.282, 9.604, 17.057], [2.333, 2.348, 13.411], [6.868, 10.018, 13.817], [1.22, 8.517, 14.656], [2.132, 6.773, 13.678], [6.96, 2.29, 13.586], [1.273, 0.631, 15.076], [8.086, 9.947, 16.585], [-0.45, 1.96, 17.066], [3.207, 4.966, 17.289], [4.082, 10.256, 14.635], [8.288, 9.29, 12.756], [3.957, 7.214, 14.276], [2.537, 2.313, 16.67], [7.556, 7.414, 13.442], [5.202, 8.718, 14.259], [7.407, 2.087, 16.126], [1.191, 6.129, 15.417], [4.168, 3.482, 11.856]]}, "run_times": ["melt and quench of 2 cells with the learned potential PET-MAD, 64 runs (174 atoms): 2,303 to 6,166 s each on 4 vCPUs (AMD EPYC, Intel Xeon).", "r²SCAN relaxation, 127 runs (174 atoms): 258 to 2,136 s each on 16 vCPUs (AMD EPYC, Intel Xeon).", "HSE06 single point, 4 runs (174 atoms): 678 to 1,135 s each on 16 vCPUs (AMD EPYC)."]}